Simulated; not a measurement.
{"series": "Core levels after a step on bare wurtzite ZnO(10-10): HfL₄ dissociates at its bond to L", "what_changes": "the ligand L", "about": "These values are gathered from the members' own records, and the series may have further members that aren't given here. A pair of members is compared in the methods that have both. The methods disagree on it if two put it in opposite orders, each by more than any stated margin, and it's otherwise too close to tell if one is within that margin. Signs are counted likewise. A percentage is null where the mean size is within the margin. Agreement between methods doesn't show that they're right.", "quantities": [{"quantity": "Hf 4f7/2 binding energy from the clean face's vacuum level, in eV", "methods_and_checks": ["Plane-wave PAW DFT in VASP 6.6.1, as the difference of total energies with and without a core hole, corrected on a surface for the hole's periodic images. Each functional takes the same structure, which r²SCAN+rVV10 in our DFT code relaxed, mostly from a learned potential's proposal. Each element's binding energies are tied to one measured line, so the functionals' agreement on their size shows little, and it's their changes between members that test them. The runs have a frozen core, and on our test molecules r²SCAN's 2p shifts of Al, Si, P and S were on average 6 to 7% larger than all-electron PySCF's, by up to 0.6 eV, and some metals' were off by as large a share or more. A small shift whose initial- and final-state parts nearly cancel can be off by a larger one. A member with unlike atoms of an element gives the sort that its note names. Unless the quantity names an element, that atom can be of another element from one member to the next, as the one that binds comes first. Outside metals each face has its own zero, its vacuum level, so a change of binding energy between faces includes that of their potentials, and spectra wouldn't show it as it stands. Members can differ in their site and coverage, and their own records have the known errors."], "members": [{"member": "Cl", "note": "4f7/2 of Hf in Cl3Hf, bonded to 3 Cl, and to 2 O of the surface; its own record has a doubt; its sort is unchecked against measurements. Its energy was slow to settle, probably as electrons drifted into a level that the hole pulls down, so every functional's value may include some or all of that transfer.", "r²SCAN": 22.64, "HSE06": 22.72, "PBEsol": 22.2}, {"member": "NEtMe", "note": "4f7/2 of Hf in C9H24HfN3, bonded to 3 N, and to 2 O of the surface; its own record has a doubt; its sort is unchecked against measurements", "r²SCAN": 21.19, "HSE06": 21.2, "PBEsol": 20.85}, {"member": "NMe₂", "note": "4f7/2 of Hf in C6H18HfN3, bonded to 3 N, and to 2 O of the surface; its sort is unchecked against measurements", "r²SCAN": 21.22, "HSE06": 21.22, "PBEsol": 20.91}], "agreement": {"margin": 0.1, "all methods": {"on_each_member's_sign": {"agree": 3, "disagree": 0}, "on_each_pair's_order": {"agree": 2, "disagree": 0, "too_close_to_tell": 1}}, "HSE06 against r²SCAN": {"on_each_member's_sign": {"agree": 3, "disagree": 0}, "on_each_pair's_order": {"agree": 2, "disagree": 0, "too_close_to_tell": 1}, "mean_difference": 0.03, "mean_absolute_difference_as_percent_of_the_mean_size": 0.1, "mean_absolute_difference_in_changes_between_members_as_percent_of_their_mean_size": 5.5}, "PBEsol against r²SCAN": {"on_each_member's_sign": {"agree": 3, "disagree": 0}, "on_each_pair's_order": {"agree": 2, "disagree": 0, "too_close_to_tell": 1}, "mean_difference": -0.363, "mean_absolute_difference_as_percent_of_the_mean_size": 1.7, "mean_absolute_difference_in_changes_between_members_as_percent_of_their_mean_size": 9.0}}}, {"quantity": "shift from the substrate's own line, of a surface atom that the species has changed, in eV", "methods_and_checks": ["Plane-wave PAW DFT in VASP 6.6.1, as the difference of total energies with and without a core hole, corrected on a surface for the hole's periodic images. Each functional takes the same structure, which r²SCAN+rVV10 in our DFT code relaxed, mostly from a learned potential's proposal. Each element's binding energies are tied to one measured line, so the functionals' agreement on their size shows little, and it's their changes between members that test them. The runs have a frozen core, and on our test molecules r²SCAN's 2p shifts of Al, Si, P and S were on average 6 to 7% larger than all-electron PySCF's, by up to 0.6 eV, and some metals' were off by as large a share or more. A small shift whose initial- and final-state parts nearly cancel can be off by a larger one. A member with unlike atoms of an element gives the sort that its note names. Unless the quantity names an element, that atom can be of another element from one member to the next, as the one that binds comes first. Outside metals each face has its own zero, its vacuum level, so a change of binding energy between faces includes that of their potentials, and spectra wouldn't show it as it stands. Members can differ in their site and coverage, and their own records have the known errors."], "members": [{"member": "Cl", "note": "2p3/2 of surface Zn bonded to 3 O, and to Cl of the species; its sort is unchecked against measurements", "r²SCAN": 0.41, "HSE06": 0.41, "PBEsol": 0.4}, {"member": "NEtMe", "note": "2p3/2 of surface Zn bonded to 3 O, and to N of the species; the mean of 2 at -0.05 and 2 at 0.36 in r²SCAN; its own record has a doubt; its sort is unchecked against measurements", "r²SCAN": 0.15, "HSE06": 0.15, "PBEsol": 0.15}, {"member": "NMe₂", "note": "2p3/2 of surface Zn bonded to 2 O, and to N of the species; its sort is unchecked against measurements", "r²SCAN": 0.35, "HSE06": 0.31, "PBEsol": 0.35}], "agreement": {"margin": 0.1, "all methods": {"on_each_member's_sign": {"agree": 3, "disagree": 0}, "on_each_pair's_order": {"agree": 2, "disagree": 0, "too_close_to_tell": 1}}, "HSE06 against r²SCAN": {"on_each_member's_sign": {"agree": 3, "disagree": 0}, "on_each_pair's_order": {"agree": 2, "disagree": 0, "too_close_to_tell": 1}, "mean_difference": -0.0133, "mean_absolute_difference_as_percent_of_the_mean_size": 4.4, "mean_absolute_difference_in_changes_between_members_as_percent_of_their_mean_size": 15.4}, "PBEsol against r²SCAN": {"on_each_member's_sign": {"agree": 3, "disagree": 0}, "on_each_pair's_order": {"agree": 2, "disagree": 0, "too_close_to_tell": 1}, "mean_difference": -0.00333, "mean_absolute_difference_as_percent_of_the_mean_size": 1.1, "mean_absolute_difference_in_changes_between_members_as_percent_of_their_mean_size": 3.8}}}, {"quantity": "N 1s binding energy from the clean face's vacuum level, in eV", "methods_and_checks": ["Plane-wave PAW DFT in VASP 6.6.1, as the difference of total energies with and without a core hole, corrected on a surface for the hole's periodic images. Each functional takes the same structure, which r²SCAN+rVV10 in our DFT code relaxed, mostly from a learned potential's proposal. Each element's binding energies are tied to one measured line, so the functionals' agreement on their size shows little, and it's their changes between members that test them. The runs have a frozen core, and on our test molecules r²SCAN's 2p shifts of Al, Si, P and S were on average 6 to 7% larger than all-electron PySCF's, by up to 0.6 eV, and some metals' were off by as large a share or more. A small shift whose initial- and final-state parts nearly cancel can be off by a larger one. A member with unlike atoms of an element gives the sort that its note names. Unless the quantity names an element, that atom can be of another element from one member to the next, as the one that binds comes first. Outside metals each face has its own zero, its vacuum level, so a change of binding energy between faces includes that of their potentials, and spectra wouldn't show it as it stands. Members can differ in their site and coverage, and their own records have the known errors."], "members": [{"member": "NEtMe", "note": "1s of N in C3H8N, bonded to 2 C, and to 2 Zn of the surface; its own record has a doubt; its sort is unchecked against measurements", "r²SCAN": 402.86, "HSE06": 402.86, "PBEsol": 403.1}, {"member": "NMe₂", "note": "1s of N in C6H18HfN3, bonded to 2 C and Hf, and to Zn of the surface; its sort is unchecked against measurements", "r²SCAN": 403.54, "HSE06": 403.6, "PBEsol": 403.73}], "agreement": {"margin": 0.1, "all methods": {"on_each_member's_sign": {"agree": 2, "disagree": 0}, "on_each_pair's_order": {"agree": 1, "disagree": 0}}, "HSE06 against r²SCAN": {"on_each_member's_sign": {"agree": 2, "disagree": 0}, "on_each_pair's_order": {"agree": 1, "disagree": 0}, "mean_difference": 0.03, "mean_absolute_difference_as_percent_of_the_mean_size": 0.0, "mean_absolute_difference_in_changes_between_members_as_percent_of_their_mean_size": 8.8}, "PBEsol against r²SCAN": {"on_each_member's_sign": {"agree": 2, "disagree": 0}, "on_each_pair's_order": {"agree": 1, "disagree": 0}, "mean_difference": 0.215, "mean_absolute_difference_as_percent_of_the_mean_size": 0.1, "mean_absolute_difference_in_changes_between_members_as_percent_of_their_mean_size": 7.4}}}, {"quantity": "C 1s binding energy from the clean face's vacuum level, in eV", "methods_and_checks": ["Plane-wave PAW DFT in VASP 6.6.1, as the difference of total energies with and without a core hole, corrected on a surface for the hole's periodic images. Each functional takes the same structure, which r²SCAN+rVV10 in our DFT code relaxed, mostly from a learned potential's proposal. Each element's binding energies are tied to one measured line, so the functionals' agreement on their size shows little, and it's their changes between members that test them. The runs have a frozen core, and on our test molecules r²SCAN's 2p shifts of Al, Si, P and S were on average 6 to 7% larger than all-electron PySCF's, by up to 0.6 eV, and some metals' were off by as large a share or more. A small shift whose initial- and final-state parts nearly cancel can be off by a larger one. A member with unlike atoms of an element gives the sort that its note names. Unless the quantity names an element, that atom can be of another element from one member to the next, as the one that binds comes first. Outside metals each face has its own zero, its vacuum level, so a change of binding energy between faces includes that of their potentials, and spectra wouldn't show it as it stands. Members can differ in their site and coverage, and their own records have the known errors."], "members": [{"member": "NEtMe", "note": "1s of C in C9H24HfN3, bonded to 3 H and N; its own record has a doubt; its sort is unchecked against measurements", "r²SCAN": 290.77, "HSE06": 290.82, "PBEsol": 290.68}, {"member": "NMe₂", "note": "1s of C in C2H6N, bonded to 3 H and N; the mean of 1 at 289.87 and 1 at 290.33 in r²SCAN; its sort is unchecked against measurements", "r²SCAN": 290.1, "HSE06": 290.11, "PBEsol": 290.11}], "agreement": {"margin": 0.1, "all methods": {"on_each_member's_sign": {"agree": 2, "disagree": 0}, "on_each_pair's_order": {"agree": 1, "disagree": 0}}, "HSE06 against r²SCAN": {"on_each_member's_sign": {"agree": 2, "disagree": 0}, "on_each_pair's_order": {"agree": 1, "disagree": 0}, "mean_difference": 0.03, "mean_absolute_difference_as_percent_of_the_mean_size": 0.0, "mean_absolute_difference_in_changes_between_members_as_percent_of_their_mean_size": 6.0}, "PBEsol against r²SCAN": {"on_each_member's_sign": {"agree": 2, "disagree": 0}, "on_each_pair's_order": {"agree": 1, "disagree": 0}, "mean_difference": -0.04, "mean_absolute_difference_as_percent_of_the_mean_size": 0.0, "mean_absolute_difference_in_changes_between_members_as_percent_of_their_mean_size": 14.9}}}]}